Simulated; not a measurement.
{"formula": "Rb3AgGe4", "space_group": "Pmmn", "property": "spin–orbit splittings at the band edges", "method": {"name": "r²SCAN with spin–orbit coupling", "program": "dft", "known_error": "In our tests on 11 semiconductors with no atom heavier than tellurium, r²SCAN's split-off energies were typically 5% under the measured ones (in Carrier and Wei, arXiv:cond-mat/0403409), while its gaps are usually too narrow, and its spin splittings have had only one test against measurement (Sakano et al., arXiv:1205.3005)."}, "notes": ["The bands, and so the gap, were made self-consistent with spin–orbit coupling, with no atom moved.", "The crystal has an inversion, which with time reversal keeps every level twofold, so no band's spins are split.", "Coordinates of k are in the reciprocal axes of the conventional cell.", "The remaining notes are on the crystal's structure and ground state.", "In an intermetallic compound, boride, carbide or silicide of a transition metal, the gap in r²SCAN can be too wide as well as too narrow."], "values": {"r²SCAN_gap_without_the_coupling_eV": 1.14, "r²SCAN_gap_with_the_coupling_eV": 1.15, "valence_top_at": "zone-boundary point k = (0.5, 0.5, 0.5)", "conduction_bottom_at": "zone-boundary point k = (0.5, 0.5, 0)", "valence_spin_splitting_meV": 0, "valence_spin_splitting_coefficient_α_eV_Å": 0, "conduction_spin_splitting_meV": 0, "conduction_spin_splitting_coefficient_α_eV_Å": 0}, "structure": {"origin_choice": 2, "cell": {"a": 6.931, "b": 12.423, "c": 6.231}, "sites": [["Rb", "2a", 0.25, 0.25, 0.0726], ["Rb", "4e", 0.25, 0.0153, 0.6658], ["Ag", "2b", 0.25, 0.75, 0.8081], ["Ge", "4e", 0.25, 0.6402, 0.1732], ["Ge", "4f", 0.555, 0.25, 0.5611]], "relaxed_in": "r²SCAN", "starting_structure": "a calculated one from the Alexandria database"}, "ground_state": {"method": "r²SCAN", "program": "dft", "energy_above_hull_meV_per_atom": 0, "magnetic_order": "none"}, "notes_on_the_results": {"notes": ["Without the coupling, neither edge is a threefold level that lies clear of the other bands, so no split-off energy is given."]}, "run_times": {"this_property": ["r²SCAN+SOC single point with band energies (16 atoms, 18 k-points, with a search for the band edges over many further k-points): 32 s on 16 vCPUs (Intel Xeon)."]}}